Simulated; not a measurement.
{"formula": "V4Mn5Ga", "space_group": "P4/mmm", "property": "electric field gradients and quadrupole couplings", "method": {"name": "r²SCAN", "program": "dft", "known_error": "In our tests on 74 crystals, none a known magnet or with a U, 83 quadrupole couplings lay typically 10% from the measured ones, but small ones can be far off, and in four salts with nearly degenerate d orbitals Fe's Mössbauer splittings were mostly 1.6 to 3 times too large."}, "notes": ["The gradients are for atoms at rest. Vzz is the tensor's principal value of largest size. A coupling is the size of eQVzz/h, for the isotope's tabulated quadrupole moment Q (Stone, IAEA, INDC(NDS)-0833, 2021). A site's number counts its element's sites in the structure's order.", "The gradients are those of the magnetic state, whose order, uneven filling of the orbitals or slight distortion can give a site a gradient or an asymmetry that the structure's symmetry forbids. Where it makes a site's atoms differ, the largest is given. An NQR line leaves out the hyperfine field of that order, which would split it.", "The remaining notes are on the crystal's structure and ground state.", "r²SCAN can give a metal moments that are too large, or that the real one lacks, and can choose the wrong order.", "r²SCAN's large moments on V or Mn made several metals' volumes over 5% too large in our tests."], "caution": "The crystal's structure or ground state is in some doubt; see the notes after the results.", "values": {"sites": {"V1": {"Vzz_1e21_V_per_m2": 0.12, "asymmetry": 0.0, "isotope": "51V", "quadrupole_coupling_size_MHz": 0.146, "highest_NQR_line_MHz": 0.031}, "V2": {"Vzz_1e21_V_per_m2": 2.02, "asymmetry": 0.0, "isotope": "51V", "quadrupole_coupling_size_MHz": 2.54, "highest_NQR_line_MHz": 0.544}, "Mn1": {"Vzz_1e21_V_per_m2": -1.45, "asymmetry": 0.0, "isotope": "55Mn", "quadrupole_coupling_size_MHz": 11.5, "highest_NQR_line_MHz": 3.46}, "Mn2": {"Vzz_1e21_V_per_m2": -1.65, "asymmetry": 0.0, "isotope": "55Mn", "quadrupole_coupling_size_MHz": 13.2, "highest_NQR_line_MHz": 3.96}, "Mn3": {"Vzz_1e21_V_per_m2": -0.79, "asymmetry": 0.0, "isotope": "55Mn", "quadrupole_coupling_size_MHz": 6.34, "highest_NQR_line_MHz": 1.9}, "Ga": {"Vzz_1e21_V_per_m2": -4.46, "asymmetry": 0.0, "Vzz_axis": "along c (towards a neighbouring V)", "isotope": "69Ga", "quadrupole_coupling_size_MHz": 18.5, "highest_NQR_line_MHz": 9.23}}}, "structure": {"cell": {"a": 3.069, "c": 14.541}, "sites": [["V", "2g", 0, 0, 0.1022], ["V", "2g", 0, 0, 0.3065], ["Mn", "1c", 0.5, 0.5, 0], ["Mn", "2h", 0.5, 0.5, 0.2012], ["Mn", "2h", 0.5, 0.5, 0.3987], ["Ga", "1b", 0, 0, 0.5]], "relaxed_in": "r²SCAN", "starting_structure": "a calculated one from the Alexandria database"}, "ground_state": {"method": "r²SCAN", "program": "dft", "energy_above_hull_meV_per_atom": 16, "magnetic_order": "antiferromagnetic", "kind_of_order_is_decided_in_this_method": false}, "notes_on_the_results": {"notes": ["By Löwdin's projections, Ga's p orbital along the axis of Vzz holds 1.06 electrons, and the two across it 0.89 each on average. These counts move charge from anions to cations, so they compare only between sites with like neighbours, and to about 0.03 electron. In our tests an imbalance of under 0.2 electron followed the gradient poorly.", "At V1, V2, Mn1, Mn2 and Mn3, a coarser mesh of k-points may change the gradient by up to a quarter, or by 0.04 × 10²¹ V/m² where it is small.", "The remaining notes are on the crystal's structure and ground state.", "The magnetic order is undecided, since the lowest states are too close to rank with confidence."]}, "run_times": {"this_property": ["r²SCAN single point with electric field gradients, 2 runs (20 atoms, spin-polarised): 44 s (324 k-points) and 72 s (900 k-points) on 16 vCPUs (AMD EPYC).", "r²SCAN single point (20 atoms, 338 k-points, spin-polarised): 59 s on 16 vCPUs (AMD EPYC).", "Together these used 47 vCPU-minutes."]}}